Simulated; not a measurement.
{"formula": "PtN2", "space_group": "Pa-3", "property": "self-trapping of a carrier as a small polaron", "of": {"carrier": "electron"}, "method": {"name": "r²SCAN supercell at one k-point, searched from several distortions in PBEsol, with the carrier's self-interaction avoided by taking its energy from an orbital of the distorted, neutral cell and its forces from a run with a twentieth of it", "program": "VASP 6.6.1, with our DFT code for the permittivities", "known_error": "In 34 cases in oxides and halides, of which only three were free holes, it agreed with measurement on whether a carrier traps itself."}, "notes": ["A starting distortion around a single atom was calculated for Pt, and for no other element.", "The values leave out spin–orbit coupling.", "The remaining notes are on the crystal's structure and ground state.", "The gap in r²SCAN is typically 20 to 30% too narrow, by our tests."], "caution": "The crystal's structure or ground state is in some doubt; see the notes after the results.", "values": {"trapping_energy_eV": 0.0}, "structure": {"cell": {"a": 4.82}, "sites": [["Pt", "4a", 0, 0, 0], ["N", "8c", 0.4151, 0.4151, 0.4151]], "relaxed_in": "r²SCAN", "starting_structure": "a calculated one from the Open Quantum Materials Database"}, "ground_state": {"method": "r²SCAN", "program": "our DFT code", "energy_above_hull_meV_per_atom": 359, "magnetic_order": "none"}, "notes_on_the_results": {"notes": ["The supercell has 96 atoms, and its images lie 9.6 Å apart. In that cell, at one mean-value k-point, away from Γ, VASP relaxed two starting distortions with PBEsol, in which none bound the electron, and then the likeliest of them with r²SCAN. In r²SCAN, at that k-point, the undistorted cell's lowest empty orbital is 73% on Pt and 27% on N, counting only what lies within spheres about the atoms, which would miss much of it if it is s-like.", "No self-trapped electron was found. From the likeliest starting structure it spread too far to count as localised in both functionals, even when the forces that it exerts on the atoms were artificially increased. So the trapping energy is given as 0. A large polaron, wider than the cell, isn't ruled out.", "The remaining notes are on the crystal's structure and ground state.", "Learned potentials relaxed some other structures of this formula and put them higher, and DFT didn't calculate them, so one may still be lower."]}, "run_times": {"this_property": ["Our DFT code, r²SCAN single point (12 atoms, 5×5×5 k-mesh): 3 s on 4 vCPUs (AMD EPYC 9R45).", "Our DFT code, r²SCAN DFPT Γ-point phonons, permittivity and Born charges with their ground state (12 atoms, 128 k-points, 432-point k-mesh for the density and further k-points of its own for the field's response): 42 s on 4 vCPUs (AMD EPYC 9R45)."]}}